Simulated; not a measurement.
{"formula": "NiGa(BO3)2", "space_group": "P-1", "property": "a calculation that gave no result", "of": {"calculation": "magnetocrystalline anisotropy", "settings": {"functional": "r2SCAN", "self-consistent": false}}, "method": {"name": "magnetocrystalline anisotropy, for the crystal as relaxed in r²SCAN+U (U = 2.4 eV on Ni)", "program": "dft"}, "notes": ["The remaining notes are on the crystal's structure and ground state.", "In our tests on oxides, the gap in r²SCAN with a U missed measured ones by 0.5 eV on average, and was about as often too wide as too narrow.", "r²SCAN+U can choose the wrong magnetic order, or give one to a crystal that really has none.", "With a U, an order of the d orbitals can distort a crystal far more than it really does."], "structure": {"cell": {"a": 4.498, "b": 4.539, "c": 5.34, "alpha": 89.67, "beta": 65.57, "gamma": 61.73}, "sites": [["Ni", "1a", 0, 0, 0], ["Ga", "1g", 0, 0.5, 0.5], ["B", "2i", 0.4901, 0.7566, 0.2446], ["O", "2i", 0.1947, 0.0555, 0.2426], ["O", "2i", 0.2045, 0.2399, 0.7551], ["O", "2i", 0.4808, 0.4617, 0.2578]], "relaxed_in": "r²SCAN+U (U = 2.4 eV on Ni)", "starting_structure": "a calculated one from the Alexandria database"}, "ground_state": {"method": "r²SCAN+U", "program": "dft", "energy_above_hull_meV_per_atom": 60, "magnetic_order": "antiferromagnetic"}, "notes_on_the_results": {"notes": ["The anisotropy is not settled, since second variation couldn't be solved, and self-consistent runs alone aren't made for an order of so low a symmetry. The finest k-mesh has 90 points, with a smearing of 0.05 eV.", "The remaining notes are on the crystal's structure and ground state.", "The crystal's relaxation began in space group R-3 with 10 atoms in the primitive cell, and didn't keep that symmetry."]}, "run_times": {"this_calculation": ["r²SCAN single point with force-theorem magnetic anisotropy, stopped by an error (20 atoms, 90 k-points, spin-polarised): 46 s on 16 vCPUs (AMD EPYC).", "r²SCAN single point (20 atoms, 90 k-points, spin-polarised): 31 s on 16 vCPUs (AMD EPYC).", "pymatgen, Ewald sums of magnetic dipoles: 1 s on 4 vCPUs (AMD EPYC).", "Together these used 21 vCPU-minutes."]}}